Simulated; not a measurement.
{"formula": "BiCdIrO6", "space_group": "P-31c", "property": "Bader charges", "method": {"name": "r²SCAN, with Bader's analysis of the density", "program": "our DFT code", "known_error": "In our tests on over 100 crystals, our DFT code's and VASP's mean charges of an element differed by 0.01 e in the median, and by about 0.3 e at most, in perchlorates, where our DFT code's match a calculation with all the electrons."}, "notes": ["A Bader charge is not an oxidation state: in a salt it's usually smaller, and in an alloy it also counts how the atoms share the space.", "Our own script averages the atoms' charges, and gives any maximum of the density on a bond between two like atoms of a non-metal or metalloid to those atoms.", "The values leave out spin–orbit coupling.", "The remaining notes are on the crystal's structure and ground state.", "The ground state's two gaps alone don't show whether spin–orbit coupling has inverted the bands.", "With spin–orbit coupling a gap in r²SCAN is usually too narrow, unless the bands are inverted, so it needn't be nearer the real one than the gap without.", "The magnetic orders were compared without spin–orbit coupling, which is strong on Ir, and can change which is lowest.", "r²SCAN can choose the wrong magnetic order, or give one to a crystal that really has none."], "caution": "The crystal's structure or ground state is in some doubt; see the notes after the results.", "values": {"mean_charges_e": {"Bi": 2.36, "Cd": 1.43, "Ir": 2.2, "O": -1.0}, "mean_basin_volumes_Å3": {"Bi": 14.7, "Cd": 14.8, "Ir": 10.8, "O": 13.1}}, "structure": {"cell": {"a": 5.466, "c": 9.178}, "sites": [["Bi", "2c", "1/3", "2/3", 0.25], ["Cd", "2b", 0, 0, 0], ["Ir", "2d", "2/3", "1/3", 0.25], ["O", "12i", 0.0348, 0.3752, 0.6341]], "relaxed_in": "r²SCAN", "starting_structure": "a calculated one from the Alexandria database"}, "ground_state": {"method": "r²SCAN", "program": "our DFT code", "energy_above_hull_meV_per_atom": 36, "magnetic_order": "antiferromagnetic"}, "notes_on_the_results": {"notes": ["The remaining notes are on the crystal's structure and ground state.", "Without a U, the gap in r²SCAN of a compound with moments on an open d shell can be several times too narrow."]}, "run_times": {"this_property": ["Our DFT code, r²SCAN single point with Bader charges (18 atoms, 196 k-points, spin-polarised): 31 s on 16 vCPUs (Intel Xeon)."]}}